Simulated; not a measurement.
{"formula": "La2MgIr3Ge4", "space_group": "P-4m2", "property": "optical response and colour of a metal", "method": {"name": "r²SCAN", "program": "dft", "known_error": "In our tests on 21 metals, its reflectance near 633 nm missed the measured one by 4 percentage points in the median, but by 19 to 28 in copper, TiN and AuAl₂, and in an earlier test by 38 in VN."}, "notes": ["The spectrum is that of independent particles, without local fields or spin–orbit coupling. The free electrons' damping isn't calculated, but taken as 0.1 eV. The transitions between bands are smeared by 0.1 eV, and their lifetimes, which would smooth peaks and dips, are left out.", "A reflectance is a flat surface's at normal incidence, and the colour is that of its mirror reflection in daylight. They and ε are means over polarisations. The film is free-standing and has that mean ε, and the sunlight is AM1.5G. The sphere is far smaller than the wavelength, and a value for a range is a mean over photon energy.", "r²SCAN misplaces the f levels of La, so the transitions from or to them are unreliable.", "The lowest plasmon is taken as the first energy at which ε₁ rises through zero with an ε₂ under 2, or under 5 if that zero is sharp. The strongest peak of energy loss can lie far higher. Over 8 eV ε₁ often grazes zero, so the plasmon can be many eV wide, and another zero could have counted. Its energy hasn't been tested against measurement."], "values": {"unscreened_plasma_energy_of_free_electrons_eV": 3.8, "least_unscreened_plasma_energy_over_polarisations_eV": 2.14, "polarisation_of_plasmon_and_onset": "across c", "lowest_plasmon_eV": 15.63, "interband_onset_eV": null, "reflectance_percent": {"450 nm": 39, "550 nm": 44, "633 nm": 48, "650 nm": 51}, "permittivity_at_633_nm": {"ε1": -2.3, "ε2": 11}, "interband_ε2": {"0.5 eV": 52, "0.75 eV": 55, "1 eV": 36, "1.25 eV": 26, "1.5 eV": 18, "2 eV": 11, "3 eV": 9.4, "5 eV": 9.0}, "plasmonic_quality_−ε1/ε2_at_633_nm": 0.2, "colour_CIELAB": {"L*": 72, "a*": 2, "b*": 6, "C*": 7}, "sunlight_absorbed_by_an_opaque_piece_percent": 44, "daylight_through_a_10_nm_film_percent": 38, "width_of_hyperbolic_range_eV": 0.0, "absorption_of_a_small_sphere_in_water_um2_per_um3": {"400 to 700 nm": 21, "700 to 1350 nm": 6.6}, "mean_interband_ε2_from_800_to_2500_nm": 37}, "structure": {"cell": {"a": 4.324, "c": 10.406}, "sites": [["La", "2g", 0, 0.5, 0.2625], ["Mg", "1a", 0, 0, 0], ["Ir", "1b", 0.5, 0.5, 0], ["Ir", "2g", 0, 0.5, 0.6198], ["Ge", "1c", 0.5, 0.5, 0.5], ["Ge", "1d", 0, 0, 0.5], ["Ge", "2g", 0, 0.5, 0.8566]], "relaxed_in": "r²SCAN", "starting_structure": "a calculated one from the Alexandria database"}, "ground_state": {"method": "r²SCAN", "program": "dft", "energy_above_hull_meV_per_atom": 44, "magnetic_order": "none"}, "notes_on_the_results": {"notes": ["The free electrons' plasma energy is 3.80 eV (4.4 across c and 2.1 along c). The plasmon is given for light polarised across c, where the crystal conducts best. That polarisation's ε₁ first rises through zero at 2.01 eV, but with an ε₂ of 11 that is too damped to count as a plasmon. The lowest zero that is sharp, or has little loss, is the plasmon at 15.63 eV.", "For light polarised across c, the ε₂ of the transitions between bands is already over 1 at 0.3 eV, the lowest energy that is looked at, so no onset is given. A clear window, in which it stays under 1 just above the plasmon, is looked for only where the plasmon lies under 5 eV.", "At 633 nm, by axis, ε is −0.57 + 11i across c and −5.6 + 12i along c. Depending on the polarisation, it reflects 44% across c and 57% along c, a contrast of 13 points.", "The absorption of a small sphere of it in water has no strong, clear peak between 0.5 and 5 eV, but rises to 49 μm² per μm³ by 5 eV. The sphere's plasmon needs ε₁ near −3.5 and a small ε₂.", "From 5.87 eV to 6.86 eV, ε₁ is negative for one polarisation and positive for another, and that is the widest of several such stretches. But to count as hyperbolic it has to be larger in size than ε₂ in both, and no such range is 0.05 eV wide. Within that stretch it comes nearest at 6.52 eV, where ε is 1.1 + 7.7i across c and −1.3 + 7.9i along c."]}, "run_times": {"this_property": ["r²SCAN single point with independent-particle optics (10 atoms, 294 k-points, 147-point k-mesh for the optics, 169 bands, k·p interpolation between the k-points): 1.8 min on 4 vCPUs (AMD EPYC)."]}}